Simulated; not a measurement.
{"formula": "Ba8NiCu2", "space_group": "C2/m", "property": "Bader charges", "method": {"name": "r²SCAN+rVV10, with Bader's analysis of the density", "program": "our DFT code", "known_error": "In our tests on over 100 crystals, our DFT code's and VASP's mean charges of an element differed by 0.01 e in the median, and by about 0.3 e at most, in perchlorates, where our DFT code's match a calculation with all the electrons."}, "notes": ["Sites are numbered by element in the order of the structure's list, and are given only where an element's atoms differ by 0.05 e or more.", "A Bader charge is not an oxidation state: in a salt it's usually smaller, and in an alloy it also counts how the atoms share the space.", "Our own script averages the atoms' charges, and gives any maximum of the density on a bond between two like atoms of a non-metal or metalloid to those atoms.", "Electrons between the atoms, as in an electride, count as an atom's unless the density has a maximum there.", "The remaining notes are on the crystal's structure and ground state.", "r²SCAN+rVV10 can give a metal moments that are too large, or that the real one lacks, and can choose the wrong order."], "caution": "The crystal's structure or ground state is in some doubt; see the notes after the results.", "values": {"mean_charges_e": {"Ba": 0.52, "Ni": -1.62, "Cu": -1.27}, "charges_of_unlike_sites_e": {"Ba1": 0.52, "Ba2": 0.38, "Ba3": 0.59}, "mean_basin_volumes_Å3": {"Ba": 52.0, "Ni": 36.9, "Cu": 37.9}}, "structure": {"cell": {"a": 14.889, "b": 8.488, "c": 8.367, "beta": 91.42}, "sites": [["Ba", "4i", 0.198, 0, 0.8883], ["Ba", "4i", 0.2844, 0, 0.403], ["Ba", "8j", 0.0364, 0.2462, 0.2483], ["Ni", "2a", 0, 0, 0], ["Cu", "4i", 0.079, 0, 0.5402]], "relaxed_in": "r²SCAN+rVV10", "starting_structure": "a calculated one from the Alexandria database"}, "ground_state": {"method": "r²SCAN+rVV10", "program": "our DFT code", "energy_above_hull_meV_per_atom": 67, "magnetic_order": "ferromagnetic", "kind_of_order_is_decided_in_this_method": false}, "notes_on_the_results": {"notes": ["The remaining notes are on the crystal's structure and ground state.", "The magnetic order is undecided, since no order with opposed spins was tried."]}, "run_times": {"this_property": ["Our DFT code, r²SCAN+rVV10 single point with Bader charges (11 atoms, 180 k-points, spin-polarised): 2.7 min on 16 vCPUs (AMD EPYC)."]}}